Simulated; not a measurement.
{"series": "Capture at the levels of La_Hf–v_O in monoclinic HfO₂", "what_changes": "the charge", "about": "These values are gathered from the members' own records, and the series may have further members that aren't given here. A pair of members is compared in the methods that have both. The methods disagree on it if two put it in opposite orders, each by more than any stated margin, and it's otherwise too close to tell if one is within that margin. Signs are counted likewise. A percentage is null where the mean size is within the margin. Agreement between methods doesn't show that they're right.", "quantities": [{"quantity": "the level above the valence band, in eV", "methods_and_checks": ["DFT, in supercells of 120 to 224 sites, with the screened hybrid HSE06, r²SCAN with 1/ε∞ of exact exchange (DD-r²SCAN), the middle-range hybrid HISS and plain r²SCAN. Each has its own band edges and its own curves, along the line between the two charges' minima. A small v is a vacancy. HSE06's levels passed their lab check, missing 55 measured ones, mostly in Si, Ge and GaN, by 0.13 eV on average (10% of the gap), while HISS's and r²SCAN's failed it. HSE06's differences within a host missed by 0.14 eV, nearly their own mean size, its only three in oxides were about 0.4 eV too shallow, and no gate oxide or silicon nitride was checked."], "members": [{"member": "(+2/+1)", "note": "It lies on site 2 of O's 2 kinds (3 Hf at a mean 2.08 Å in the crystal). Its own record has further notes.", "DD-r²SCAN": 0.64, "HISS": 0.63}, {"member": "(+1/0)", "note": "It lies on site 2 of O's 2 kinds (3 Hf at a mean 2.08 Å in the crystal).", "HSE06": 3.96, "DD-r²SCAN": 4.37, "HISS": 4.57, "r²SCAN": 3.16}, {"member": "(0/-1)", "note": "It lies on site 2 of O's 2 kinds (3 Hf at a mean 2.08 Å in the crystal).", "HSE06": 4.6, "DD-r²SCAN": 5.12, "HISS": 5.25, "r²SCAN": 3.87}, {"member": "(-1/-2)", "note": "It lies on site 2 of O's 2 kinds (3 Hf at a mean 2.08 Å in the crystal). It's outside the gap in r²SCAN.", "HSE06": 5.51, "DD-r²SCAN": 5.99, "HISS": 6.25, "r²SCAN": 4.64}]}, {"quantity": "the mean of the two charges' relaxation energies, in eV", "methods_and_checks": ["DFT, in supercells of 120 to 224 sites, with the screened hybrid HSE06, r²SCAN with 1/ε∞ of exact exchange (DD-r²SCAN), the middle-range hybrid HISS and plain r²SCAN. Each has its own band edges and its own curves, along the line between the two charges' minima. A small v is a vacancy. These missed their lab check: 20 in HSE06, mostly in GaN, were too large by 0.17 eV on average (53% of their mean), as an offset and not a factor, though changes within a host were good to 28%."], "members": [{"member": "(+2/+1)", "note": "It lies on site 2 of O's 2 kinds (3 Hf at a mean 2.08 Å in the crystal). Its own record has further notes. HSE06's, DD-r²SCAN's and HISS's rest on an extended curve.", "HSE06": 1.28, "DD-r²SCAN": 1.29, "HISS": 1.46}, {"member": "(+1/0)", "note": "It lies on site 2 of O's 2 kinds (3 Hf at a mean 2.08 Å in the crystal).", "HSE06": 1.25, "DD-r²SCAN": 1.29, "HISS": 1.34, "r²SCAN": 1.17}, {"member": "(0/-1)", "note": "It lies on site 2 of O's 2 kinds (3 Hf at a mean 2.08 Å in the crystal).", "HSE06": 0.93, "DD-r²SCAN": 0.96, "r²SCAN": 0.86}, {"member": "(-1/-2)", "note": "It lies on site 2 of O's 2 kinds (3 Hf at a mean 2.08 Å in the crystal). HSE06's and r²SCAN's rest on an extended curve.", "HSE06": 0.77, "DD-r²SCAN": 0.82, "HISS": 0.83, "r²SCAN": 0.7}]}, {"quantity": "the classical barrier to capturing an electron, in eV, where the level is in the gap and the curves give one under 2.5", "methods_and_checks": ["DFT, in supercells of 120 to 224 sites, with the screened hybrid HSE06, r²SCAN with 1/ε∞ of exact exchange (DD-r²SCAN), the middle-range hybrid HISS and plain r²SCAN. Each has its own band edges and its own curves, along the line between the two charges' minima. A small v is a vacancy. These missed their lab check: half of 16 in HSE06 were 0.12 to 2.3 eV where the measured activation energy is under 0.09, so a high one doesn't show that the real capture is slow."], "members": [{"member": "(+2/+1)", "note": "It lies on site 2 of O's 2 kinds (3 Hf at a mean 2.08 Å in the crystal). Its own record has further notes. HSE06's is over 2.5."}, {"member": "(+1/0)", "note": "It lies on site 2 of O's 2 kinds (3 Hf at a mean 2.08 Å in the crystal). HSE06's and r²SCAN's rest on an extended curve.", "HSE06": 0.05, "HISS": 0.09, "r²SCAN": 0.01}, {"member": "(0/-1)", "note": "It lies on site 2 of O's 2 kinds (3 Hf at a mean 2.08 Å in the crystal).", "HSE06": 0.01, "DD-r²SCAN": 0.09, "HISS": 0.04, "r²SCAN": 0.0}, {"member": "(-1/-2)", "note": "It lies on site 2 of O's 2 kinds (3 Hf at a mean 2.08 Å in the crystal).", "DD-r²SCAN": 0.01, "HISS": 0.08}]}, {"quantity": "the classical barrier to capturing a hole, in eV, where the level is in the gap and the curves give one under 2.5", "methods_and_checks": ["DFT, in supercells of 120 to 224 sites, with the screened hybrid HSE06, r²SCAN with 1/ε∞ of exact exchange (DD-r²SCAN), the middle-range hybrid HISS and plain r²SCAN. Each has its own band edges and its own curves, along the line between the two charges' minima. A small v is a vacancy. These missed their lab check: half of 16 in HSE06 were 0.12 to 2.3 eV where the measured activation energy is under 0.09, so a high one doesn't show that the real capture is slow."], "members": [{"member": "(+2/+1)", "note": "It lies on site 2 of O's 2 kinds (3 Hf at a mean 2.08 Å in the crystal). Its own record has further notes. HSE06's and DD-r²SCAN's rest on an extended curve.", "DD-r²SCAN": 0.07}, {"member": "(+1/0)", "note": "It lies on site 2 of O's 2 kinds (3 Hf at a mean 2.08 Å in the crystal)."}, {"member": "(0/-1)", "note": "It lies on site 2 of O's 2 kinds (3 Hf at a mean 2.08 Å in the crystal). HSE06's is over 2.5."}, {"member": "(-1/-2)", "note": "It lies on site 2 of O's 2 kinds (3 Hf at a mean 2.08 Å in the crystal). HSE06's is over 2.5."}]}]}